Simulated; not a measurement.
{"formula": "CsYMgI6", "space_group": "P312", "property": "band gap", "method": {"name": "HSE06, without phonons or spin–orbit coupling, but for the values that name the coupling", "program": "dft"}, "notes": ["The change that spin–orbit coupling makes to the gap is from HSE06 made self-consistent with it."], "values": {"band_gap_eV": 4.2, "gap_type": "direct", "valence_top_at": "Γ", "conduction_bottom_at": "Γ", "least_direct_gap_eV": 4.2, "band_gap_with_spin_orbit_eV": 3.83, "least_direct_gap_with_spin_orbit_eV": 3.83}, "structure": {"cell": {"a": 7.609, "c": 8.582}, "sites": [["Cs", "1a", 0, 0, 0], ["Y", "1d", "1/3", "2/3", 0.5], ["Mg", "1f", "2/3", "1/3", 0.5], ["I", "6l", 0.3681, 0.0097, 0.2999]], "relaxed_in": "r²SCAN+rVV10", "starting_structure": "a calculated one from the Alexandria database"}, "ground_state": {"method": "r²SCAN+rVV10", "program": "dft", "energy_above_hull_meV_per_atom": 48, "band_gap_eV": 3.63, "band_gap_with_spin_orbit_eV": 3.3, "magnetic_order": "none"}, "notes_on_the_results": {"on_the_method": {"known_error": "In our tests on ten ionic halides to which it gave 4 to 6 eV, HSE06 was 1.1 to 2.6 eV narrower than the measured band gap."}}, "run_times": {"this_property": ["HSE06 single point with band energies (9 atoms, 3×3×3 k-mesh, bands at 7 k-points): 85 s on 16 vCPUs (Intel Xeon).", "HSE06 single point (9 atoms, 12 k-points): 24 s on 16 vCPUs (Intel Xeon).", "HSE06+SOC single point (9 atoms, 12 k-points): 90 s on 16 vCPUs (Intel Xeon).", "Together these used 53 vCPU-minutes."]}}